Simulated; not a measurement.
{"formula": "PbPa2O6", "space_group": "P-3m1", "property": "relaxed structure and formation energy", "method": {"name": "r²SCAN", "program": "our DFT code", "known_error": "On compounds of Pa to Cm in our tests, with or without rVV10, it missed over 50 measured formation enthalpies by 0.07 to 0.08 eV per atom and 147 volumes by 2.2% on average. Its competing phases and elements may have used any of our builds. Put on one zero, their energies agreed within 0.13 meV per atom in nine of ten, but about one magnetic run in fifty ended in another state."}, "notes": ["A learned potential took the relaxation's first steps, and DFT finished it. No distortion of lower symmetry was looked for, except any that an order of spins or orbitals brings, so the crystal may be unstable against one.", "The values with spin–orbit coupling rest on a further run, with no atom moved. All the others leave it out. With Pa to Cm we haven't tested the coupling's effect on the formation energy against measurement, and it can differ much between functionals and between programs.", "The hull is built from a list of measured and predicted phases of these elements, in the same method. Most of those were relaxed by a learned potential and then loosely by DFT, which in a few left the potential's cell as it was.", "In our tests the cohesive energies of Th to Cm missed by up to 1 eV per atom.", "Without spin–orbit coupling, which lowers free atoms of Tl, Pb, Bi and Po, the cohesive energy is too high.", "A label such as O1 counts that element's sites, in the structure's order.", "The formation energy is relative to fcc Pb, tetragonal Pa and O₂ molecules.", "Our list of phases has no other structure of this formula, so none was compared.", "Few compounds of Pa have been made, so a missing competing phase is likelier than usual.", "Protactinium has no stable isotope, so this crystal is radioactive.", "Where empty 5f levels set the gap, that in r²SCAN can be far narrower than a hybrid functional's, and we haven't tested it against measurement.", "With spin–orbit coupling a gap in r²SCAN is usually too narrow, so it needn't be nearer the real one than the gap without."], "structure": {"cell": {"a": 3.921, "c": 9.657}, "sites": [["Pb", "1a", 0, 0, 0], ["Pa", "2d", "1/3", "2/3", 0.3384], ["O", "2c", 0, 0, 0.2936], ["O", "2d", "1/3", "2/3", 0.127], ["O", "2d", "1/3", "2/3", 0.5751]], "relaxed_in": "r²SCAN", "before_relaxation": {"source": "a guess, made by putting other elements into another crystal's structure, and relaxing or resizing it with learned potentials", "space_group": "P-3m1", "cell": {"a": 3.916, "c": 9.683}, "sites": [["Pb", "1a", 0, 0, 0], ["Pa", "2d", "1/3", "2/3", 0.3387], ["O", "2c", 0, 0, 0.2937], ["O", "2d", "1/3", "2/3", 0.1272], ["O", "2d", "1/3", "2/3", 0.5744]]}}, "values": {"formation_energy_eV_per_atom": -3.316, "energy_above_hull_meV_per_atom": 0, "cohesive_energy_eV_per_atom": 6.94, "band_gap_eV": 2.68, "gap_is_direct": false, "least_direct_gap_eV": 2.71, "density_g_per_cm3": 9.88, "volume_Å3_per_atom": 14.28, "magnetic_order": "none", "formation_energy_with_spin_orbit_eV_per_atom": -3.294, "band_gap_with_spin_orbit_eV": 2.39, "least_direct_gap_with_spin_orbit_eV": 2.39, "dimensions_of_bonding": 3, "is_polar": false, "nearest_neighbours_Å": {"Pa–O": 2.04, "Pb–O": 2.57}, "neighbours": {"Pb": "8 O (6 at 2.57 and 2 at 2.84 Å)", "Pa": "8 O (1 at 2.04 and 7 at 2.29 to 2.41 Å) [PaO₈ cube]", "O1": "3 Pa at 2.30 Å and 1 Pb at 2.84 Å", "O2": "1 Pa at 2.04 Å and 3 Pb at 2.57 Å", "O3": "4 Pa (1 at 2.29 and 3 at 2.41 Å)"}, "shortest_distances_of_other_pairs_Å": {"Pa–Pa": 3.86, "Pb–Pb": 3.92, "Pb–Pa": 3.98}, "lowest_mixture_of_other_formulas": [{"formula": "Pb2Pa2O7", "space_group": "Cmmm", "share_of_atoms": 0.611, "formation_energy_eV_per_atom": -2.915, "structure_is_from": "Alexandria"}, {"formula": "Pa2O5", "space_group": "R-3m", "share_of_atoms": 0.389, "formation_energy_eV_per_atom": -3.848, "structure_is_from": "our own calculations"}], "energy_above_that_mixture_meV_per_atom": -38}, "repeats": [{"of": "relaxation and ground state", "report": ["VASP relaxed PbPa₂O₆ again in r²SCAN, from our DFT code's structure but with its own starting spins, with VASP's own PAW files and energies of the elements. Our DFT code's values are in brackets.", "It has space group P-3m1, with a = 3.920 Å (3.921 Å), c = 9.670 Å (9.657 Å), and no atom shifted by more than 0.004 Å within the cell.", "Formation energy: −3.327 eV per atom (−3.316).", "Volume: 14.30 Å³ per atom (14.28).", "Gap: 2.69 eV (2.68)."], "run_times": {"this_calculation": ["The learned potential PET-OMat, finite-difference Hessian to precondition DFT's relaxation, 2 runs (9 atoms): 7 to 8 s each on 4 vCPUs (Intel Xeon)."]}}], "notes_on_the_results": {"notes": ["Through its 8 O, Pb shares edges with 6 Pb and 6 Pa. Through its 8 O, Pa shares edges with 3 Pb and 9 Pa.", "The relaxed crystal is itself among the listed phases, one built by analogy with a form of SrPa₂O₆.", "No moments survive from a start with parallel spins.", "The band gap is indirect, from H to a point near k = (0.22, 0.22, 0.47). The least direct gap lies at H. Here k is in the reciprocal axes of the conventional cell."]}, "run_times": {"relaxation_and_ground_state": ["The learned potential PET-MAD, first guess at the structure, which DFT may not use (9 atoms): 17 s on 4 vCPUs (AMD EPYC).", "Our DFT code, r²SCAN single point, 2 runs (9 atoms): 5 s (50 k-points) and 9 s (72 k-points, spin-polarised) on 4 vCPUs.", "Our DFT code, r²SCAN relaxation, 2 runs (9 atoms, 72 k-points): 7 s (3 steps) and 10 s (7 steps) on 4 vCPUs (AMD EPYC).", "Our DFT code, r²SCAN relaxation (9 atoms, 400 k-points, 2 steps): 6 s on 16 vCPUs (AMD EPYC).", "Our DFT code, r²SCAN single point with band energies, 2 runs (9 atoms, 72 k-points): 8 s (bands at 43 k-points) and 9 s (bands at 79 k-points) on 4 vCPUs (AMD EPYC).", "Our DFT code, r²SCAN+SOC single point with band energies (9 atoms, 50 k-points, bands at 10 k-points): 9 s on 4 vCPUs (AMD EPYC).", "Our DFT code, r²SCAN+SOC single point with band energies (9 atoms, 50 k-points, with a search for the band edges over many further k-points): 7 s on 16 vCPUs (AMD EPYC).", "Together these used 8.4 vCPU-minutes."]}}